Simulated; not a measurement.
{"property": "binding energies and charge levels of a defect pair", "host": "quartz-type GeO₂", "formula": "GeO2", "space_group": "P3_121", "defect": "Si on a site of Ge next to a vacancy of O", "symbol": "Si_Ge–v_O", "method": "The defects' values and the gaps are calculated by DFT, and not measured. The main ones are the hybrid HSE06's, with PBE0's and r²SCAN's beside them where those were obtained. The program is the DFT code, a plane-wave PAW code, at 420 eV, with one mean-value k-point in each supercell. In every functional the cell is held at r²SCAN's lattice, and the host's sites and the distances between them are r²SCAN's. At each charge r²SCAN relaxed many starts in the small cell (sites, bonds made or broken, spins and random moves), and the best of those in the main cell. HSE06 then relaxed the best few at the charges that might be stable, with further starts where a carrier might settle on one atom. PBE0, whose gap is wider, relaxed HSE06's lowest states again. Charged cells have Kumagai and Oba's correction (Phys. Rev. B 89, 195205), by our own code, with the static permittivity. Band edges are the perfect crystal's in the same functional, a hybrid's from a coarse mesh plus r²SCAN's change to a fine one, and they aren't shifted to the measured gap. As a check of the size, r²SCAN's lowest structures were relaxed again in the large cell. There is no spin–orbit coupling, dispersion term or vibrational energy. Each run's spin is collinear and fixed. Open shells with no net spin were tried only on dangling bonds in a covalent crystal, or where some moments had turned over by themselves. Holes on separate anions were mostly tried only with parallel spins, so their net spin is undecided.", "known_error": "Against 60 measured levels of pairs, most of them in Si and none a deep one in an oxide, this method's HSE06 missed by 0.09 eV on average and by at most 0.42, so close levels or spins may be in the wrong order, and 14 of the 60 came out metastable or at or beyond a band's edge. Against 18 measured binding energies HSE06 missed by 0.21 eV on average and by at most 0.74, nearly always binding too strongly. Other functionals' values weren't checked against measurements. Levels in wide-gap oxides and nitrides are probably less sure, since they move with the share of exact exchange. The large cell moved about 95% of r²SCAN's levels and bindings by 0.09 eV or less, though it tends to move a layered host's further. Searching 61 defects again, with three times the random moves, found a lower state in HSE06 for 5 of them, by 0.2 to 0.5 eV, and at 7 of 183 stable charges.", "definitions": "The two parts are nearest neighbours of their kinds of site, and an interstitial lies beside its partner or on an atom beside it. A binding energy is the separate parts' energy less the pair's, so it's positive where they attract. At a fixed charge the parts share it in the cheapest way that their counted states allow, which may leave a hole (h⁺) or an electron (e⁻) to the crystal. At a given Fermi level each has its own stable charge, and electrons come and go at that level. A neutral defect is the lowest of its neutral state and its charged ones with their carriers given to the crystal, at the band's edge or self-trapped. Each charge has the lowest sites, shape and spin that were found for it, so a level may join states on unlike sites. Levels are thermodynamic. Stable charges, structures and unlabelled values are HSE06's. A level at or just beyond an edge is of a localised state, and may lie inside the real gap, above all where HSE06's is too narrow. Another functional's values are for the same charges, from its own valence band, and may lie outside its own gap. They're left out where no such state was obtained in it, or its lowest isn't counted. A state isn't counted if a carrier has over 30% of its weight spread on the far half of the atoms, so shallow, hydrogen-like levels are missing, and such a donor or acceptor shows as charged across the gap. Nor is one in which the host breaks down at an extreme charge, by joining its anions with more holes than the parts bring or by further atoms leaving their sites, though most that have a milder charge's shape do count, as do most pairs with v_O at +2. Such states weren't searched in full. A state's energy is its cell's less the perfect cell's, with its electrons exchanged at the valence band's top and no reservoir for its atoms. Its nearest atoms are in Å from its middle. An atom's moment is the spin in its share of the cell, which can be a neighbour's dangling bond's. A small v is a vacancy.", "notes_with_values_in_HSE06_unless_they_name_another_method": ["Some of these results are doubtful; see the notes after them."], "band_gap_eV": {"HSE06": 5.47, "PBE0": 6.21, "r2SCAN": 4.22}, "binding_energies": {"at_fixed_charge": [{"reaction": "Si_Ge(0) + v_O(+2) → Si_Ge–v_O(+2)", "binding_eV": {"HSE06": -0.1, "PBE0": -0.1, "r2SCAN": -0.09, "r2SCAN_in_the_large_cell": -0.19}}, {"reaction": "Si_Ge(0) + v_O(0) → Si_Ge–v_O(0)", "binding_eV": {"HSE06": -1.02, "PBE0": -1.02, "r2SCAN": -1.04, "r2SCAN_in_the_large_cell": -1.03}}], "by_fermi_level_in_HSE06": [{"fermi_level": "the host's own trapped hole's", "reaction": "Si_Ge(0) + v_O(+2) → Si_Ge–v_O(+2)", "binding_eV": {"HSE06": -0.1}}, {"fermi_level": "mid-gap", "reaction": "Si_Ge(0) + v_O(0) → Si_Ge–v_O(+2) + 2 e⁻", "binding_eV": {"HSE06": -0.57}}, {"fermi_level": "the conduction band's bottom", "reaction": "Si_Ge(0) + v_O(0) → Si_Ge–v_O(0)", "doubt": "Undecided, since in HSE06 it would move by +0.6 eV with the rearranged states that aren't counted.", "binding_eV": {"HSE06": -1.02}}], "between_neutral_defects_in_HSE06": {"binding_eV": {"HSE06": -1.02}, "with_their_carriers_in_the_crystal": []}}, "stable_charges_in_HSE06": [2, 0], "charge_transition_levels": [{"transition": "(+2/0)", "above_valence_band_eV": {"HSE06": 2.96, "PBE0": 3.36, "r2SCAN": 2.09, "r2SCAN_in_the_large_cell": 2.0}, "below_conduction_band_in_HSE06_eV": 2.51}], "levels_of_metastable_charges_between": [{"transition": "(+2/+1)", "above_valence_band_eV": {"HSE06": 3.22, "r2SCAN": 2.28}, "below_conduction_band_in_HSE06_eV": 2.25}, {"transition": "(+1/0)", "above_valence_band_eV": {"HSE06": 2.7, "r2SCAN": 1.91}, "below_conduction_band_in_HSE06_eV": 2.77}], "parts_alone": {"Si_Ge": {"stable_charges_in_HSE06": [0], "charge_transition_levels": []}, "v_O": {"stable_charges_in_HSE06": [2, 0], "charge_transition_levels": [{"transition": "(+2/0)", "above_valence_band_eV": {"HSE06": 2.5, "PBE0": 2.9, "r2SCAN": 1.62, "r2SCAN_in_the_large_cell": 1.58}, "below_conduction_band_in_HSE06_eV": 2.97}], "levels_of_metastable_charges_between": [{"transition": "(+2/+1)", "above_valence_band_eV": {"HSE06": 3.19, "r2SCAN": 2.24}, "below_conduction_band_in_HSE06_eV": 2.27}, {"transition": "(+1/0)", "above_valence_band_eV": {"HSE06": 1.81, "r2SCAN": 1.0}, "below_conduction_band_in_HSE06_eV": 3.66}], "levels_at_or_just_beyond_an_edge_in_HSE06": [{"transition": "(0/-1)", "above_valence_band_eV": {"HSE06": 5.76, "PBE0": 6.16, "r2SCAN": 4.67, "r2SCAN_in_the_large_cell": 4.69}, "below_conduction_band_in_HSE06_eV": -0.29, "below_conduction_band_in_PBE0_eV": 0.05}]}}, "states": [{"method": "HSE06", "charge": 2, "stable_for_fermi_levels_eV": [0.0, 2.96], "net_spin_μB": 0, "structure": "One Ge lies between the sites, with 4 O at 1.71 to 2.02 Å and 1 Ge at 2.71 Å. One Si lies between the sites, with 4 O at 1.59 to 1.79 Å. A 4-fold site of Ge is empty, 1.19 Å from the Ge and 4.53 Å from the Si. A 2-fold site of O is empty, 2.93 Å from the Ge and 3.11 Å from the Si. A 4-fold site of Ge is empty, 4.23 Å from the Ge and 1.39 Å from the Si. Those two atoms are 5.56 Å apart.", "energy_eV": {"HSE06": 4218.899}, "of_which_Kumagai_Oba_correction_eV": 0.652, "nearest_atoms": ["Ge -2.44 -0.02 -1.25", "Si 2.15 0.52 1.85", "O 2.97 0.54 0.49", "O 1.03 1.66 1.83", "O 1.48 -0.85 2.31", "O -1.80 1.04 -2.43", "O -2.08 -1.66 -1.61", "O -2.12 0.46 0.40", "O 3.41 0.81 3.09", "O -4.33 -0.17 -0.57"], "next_state_found": {"method": "HSE06", "higher_by_eV": {"HSE06": 0.1}, "net_spin_μB": 0, "structure": "One Ge lies between the sites, with 4 O at 1.70 to 2.09 Å and 1 Si at 2.64 Å. One Ge lies between the sites, with 4 O at 1.70 to 1.93 Å. One Si lies on a 4-fold site of Ge, with 4 O at 1.59 to 1.72 Å and 1 Ge at 2.64 Å. A 4-fold site of Ge is empty, 4.19 Å from the Ge, 1.35 Å from the Ge and 4.98 Å from the Si. A 2-fold site of O is empty, 2.91 Å from the Ge, 3.08 Å from the Ge and 4.47 Å from the Si. A 4-fold site of Ge is empty, 1.17 Å from the Ge, 4.49 Å from the Ge and 3.26 Å from the Si."}}, {"method": "HSE06", "charge": 1, "stable_for_fermi_levels_eV": null, "net_spin_μB": 1, "structure": "One Si lies between the sites, with 4 O at 1.59 to 1.78 Å. A 2-fold site of O is empty, 3.12 Å from the Si. A 4-fold site of Ge is empty, 1.40 Å from the Si. The two empty sites are 1.75 Å apart. Its largest moments, in μB, are 0.61 on Ge.", "energy_eV": {"HSE06": 4222.12}, "of_which_Kumagai_Oba_correction_eV": 0.157}, {"method": "HSE06", "charge": 0, "stable_for_fermi_levels_eV": [2.96, 5.47], "net_spin_μB": 0, "structure": "One Si lies on a 4-fold site of Ge, with 3 O at 1.61 to 1.62 Å and 1 Ge at 2.49 Å. A 2-fold site of O is empty, 1.52 Å from the Si.", "energy_eV": {"HSE06": 4224.821}, "of_which_Kumagai_Oba_correction_eV": 0, "nearest_atoms": ["Si -0.40 0.10 0.64", "Ge 0.84 -1.41 -0.90", "O -1.26 1.28 -0.04", "O -1.44 -0.96 1.28", "O 0.57 0.66 1.82"], "next_state_found": {"method": "HSE06", "higher_by_eV": {"HSE06": 0.05}, "net_spin_μB": 0, "structure": "One Si lies on a 4-fold site of Ge, with 3 O at 1.62 to 1.63 Å and 1 Ge at 2.49 Å. A 2-fold site of O is empty, 1.65 Å from the Si."}}, {"method": "HSE06", "charge": -1, "stable_for_fermi_levels_eV": null, "net_spin_μB": 1, "structure": "One Si lies between the sites, with 4 O at 1.60 to 1.65 Å. A 2-fold site of O is empty, 2.94 Å from the Si. A 4-fold site of Ge is empty, 1.21 Å from the Si. The two empty sites are 1.75 Å apart. Of the host's other atoms, these have drawn apart: Ge–O from 1.75 to 2.56 Å. Its largest moments, in μB, are 0.49 on Ge and 0.10 on O.", "energy_eV": {"HSE06": 4230.773}, "of_which_Kumagai_Oba_correction_eV": 0.325}, {"method": "HSE06", "charge": -2, "stable_for_fermi_levels_eV": null, "net_spin_μB": 0, "structure": "One Si lies between the sites, with 3 O at 1.62 to 1.66 Å and 1 Ge at 2.47 Å. A 2-fold site of O is empty, 3.14 Å from the Si. A 4-fold site of Ge is empty, 1.42 Å from the Si. The two empty sites are 1.75 Å apart.", "energy_eV": {"HSE06": 4237.182}, "of_which_Kumagai_Oba_correction_eV": 1.114}], "search": {"charges_tried": [-2, -1, 0, 1, 2], "r2SCAN_relaxations_in_the_small_cell": 309, "r2SCAN_relaxations_in_the_main_cell": 34, "HSE06_relaxations": 17}, "host_crystal": {"lattice": "relaxed in r²SCAN", "primitive_cell_Å": ["4.9865 0.0000 0.0000", "-2.4932 4.3184 0.0000", "0.0000 0.0000 5.6772"], "atoms_Å": ["Ge 2.2495 0.0000 1.8924", "Ge -1.1247 1.9481 3.7848", "Ge 1.3685 2.3703 0.0000", "O -1.2737 3.0090 2.4028", "O 0.5242 1.7109 4.2952", "O 0.7495 3.9169 0.5104", "O 3.2427 0.4015 3.2744", "O 1.2196 1.3094 1.3820", "O 3.0174 2.6075 5.1668"], "static_permittivity_in_r2SCAN_xx_yy_zz": [5.9, 5.9, 6.0], "supercells": {"small": {"atoms": 72, "nearest_image_Å": 10.3}, "main": {"atoms": 126, "nearest_image_Å": 12.4, "matrix": [[0, 1, -2], [2, -1, 0], [-3, -2, 0]], "k_point": [0.23, 0.353, -0.208]}, "large": {"atoms": 270, "nearest_image_Å": 16}}}, "notes_on_the_results": {"notes_with_values_in_HSE06_unless_they_name_another_method": ["Si_Ge–v_O(+2) fits a point charge poorly, so its correction may be off by 0.2 eV, by a rough estimate.", "Si_Ge–v_O(-2) has a state in which atoms of the host have left their sites, which isn't counted, whether the host or a guest holds the further electrons. It would lie under the more positive charges for a Fermi level above 5.18 eV.", "In HSE06 the host traps a hole by itself, 0.03 eV from the band's edge, so a further one that a defect holds no more than 0.05 eV deeper isn't counted."]}, "run_times": ["search of many r²SCAN relaxations, four at a time, in the small cell, 9 runs (71 to 72 atoms): 792 to 1,998 s each on 16 vCPUs (AMD EPYC).", "r²SCAN relaxation, in the main cell, 35 runs: 32 to 226 s each on 8 vCPUs (AMD EPYC).", "HSE06 band edges, in the primitive cell (9 atoms): 16 s on 32 vCPUs (AMD EPYC).", "r²SCAN band edges, in the primitive cell, 2 runs (9 atoms): 5 to 15 s each on 32 vCPUs (AMD EPYC).", "HSE06 relaxation, in the main cell, 18 runs: 5 to 16 s each on one H100.", "r²SCAN relaxation, in the large cell, 3 runs: 4 to 6 s each on one H100.", "PBE0 relaxation, in the main cell, 3 runs: 5 to 6 s each on one H100.", "PBE0 band edges, in the primitive cell (9 atoms): 15 s on 32 vCPUs (AMD EPYC)."]}